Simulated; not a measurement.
{"material": "amorphous SiO₂/largely crystalline HfO₂ with an oxide layer of 75% V and 25% Sc", "family": "dipole layers between amorphous silica and largely crystalline hafnia", "design": {"dopant": "V", "codopant": "Sc", "share": 25}, "added_cations_1e14_per_cm2": {"Sc": 1.81, "V": 5.44}, "method": "Learned potentials made this structure. NEP89 quenched the two films, and PET-MAD relaxed them, and then, with every mass set to 25 u, melted the middle of the stack at 5000 K, held it at 3200 K for 4.5 ps, cooled it to 1400 K in 9 ps and then to 100 K, and relaxed it. r²SCAN at 500 eV (PAW, Γ point, dipole correction) then relaxed it for up to 12 steps, towards 0.12 eV/Å. Atoms tagged 0 stayed where the potentials put them, and those tagged 2 moved as one body. The undoped stacks' and crystalline oxides' values were calculated beforehand in the DFT code, with the same PAW files. A threshold shift is the vacuum step of a blank, which is the same stack with a layer of HfO₂, less this stack's.", "check_against_measurements": "This method missed its check: for six elements, differences between mean shifts were 0.32 V off, where 0.25 was allowed and predicting no change gives 0.44. That supports a large change's direction, and not its size. The other quantities are unchecked. Measured with Sc alone, in other stacks: −0.05 V for a whole film of its oxide, with fixed charge taken out (Adachi et al., ECS Transactions 11(4), 157, 2007). No measured shift was compared for V.", "limits": "There is no silicon channel, gate metal or fixed charge, and the layer was put at the interface by hand. The potentials have no explicit long-range electrostatics. PET-MAD's energies favour large dipoles more than r²SCAN's do, so it probably exaggerates differences between layers. The slab's free faces can set its gap. The melt's height is fixed by an assumed volume for each oxide, which the added thickness mostly repeats.", "note": "This is one small glass. Its step scatters from glass to glass by 0.6 to 1.2 V, depending on the layer, so only the mean of many is a prediction. A state's shares are as the DFT code divides it among the atoms, and another division would give other shares.", "zero_of_the_shifts": "The blank only adds HfO₂ to HfO₂, which should shift nothing, yet its vacuum step lies 0.26 ± 0.05 V from that of the stack with no layer, for an unknown cause. So the zero of these shifts is unsure by about that much, and those from the blank were mostly more negative than the measured ones. This layer's mean shift is negative from the blank and positive from the stack with no layer, so the calculation doesn't show which way it moves a threshold.", "threshold_shift_of_all_cells_V": {"mean": -0.127, "standard_error": 0.072, "cells": 121, "mean_from_the_stack_with_no_layer": 0.141}, "r2SCAN": {"vacuum_step_hafnia_less_silica_eV": -1.628, "slab_gap_eV": 1.93, "highest_filled_state_shares": {"O": 0.94, "Si": 0.03, "Hf": 0.01, "V": 0.01, "Sc": 0.0}, "lowest_empty_state_shares": {"O": 0.25, "Si": 0.0, "Hf": 0.03, "V": 0.71, "Sc": 0.01}, "threshold_shift_V": 0.001, "largest_force_left_eV_per_angstrom": 0.138, "dopants": {"Sc": {"effective_coordination_number": 6.38, "oxygen_bond_angstrom": 2.128, "share_of_its_oxygens_on_Si": 0.0, "share_of_its_oxygens_on_Hf": 0.92}, "V": {"effective_coordination_number": 3.85, "oxygen_bond_angstrom": 1.719, "share_of_its_oxygens_on_Si": 0.14, "share_of_its_oxygens_on_Hf": 0.64}}, "Si_O_Si_bridges": 45, "oxygens_on_one_Si": 6, "O_O_bonds": 0}, "structure_from_the_learned_potentials": {"cell_angstrom": [10.5, 10.5, 30.0], "elements": "O O O Si O Si Si Si O O O O O O Si O Si Si O O O O O O Si O Si O O Si Si Si O Si O O O Si Si O O O O O O O O Si O O O Si O Si O O O O O O Si O Si O Si O Si O Si O Si O O O O O O O Hf O O O O O O Hf Hf Hf O Hf O Hf O O Hf O O O O O O O O O O Hf O O Hf O O O O Hf O Hf Hf O O O O Hf O Hf O O Hf O O O Hf Hf O O Hf Hf Hf Hf O Hf Hf O O Hf V O O O O O O O O O O O Sc V O V V O O O O O O V V Sc", "tags": "10100011111111100111100011000101010111110011101110101110000000100111000011211211212212221111122212121121122211221111222221211221111121222221222111111111111111111111111111", "positions_angstrom": [[5.508, 7.677, 11.592], [4.009, 0.845, 5.937], [3.228, 3.32, 10.246], [4.506, 9.771, 6.052], [3.148, 3.468, 6.405], [2.521, 4.906, 7.001], [3.386, 4.884, 9.935], [8.72, 3.029, 9.426], [4.54, 9.96, 12.388], [9.991, 5.874, 10.729], [0.058, 0.664, 14.642], [9.872, 9.734, 12.516], [2.164, 5.648, 10.634], [8.647, 7.38, 12.393], [4.576, 3.005, 13.673], [4.399, 2.02, 8.297], [7.486, 9.611, 6.244], [3.966, 1.922, 9.89], [3.655, 1.802, 13.094], [3.044, 0.792, 10.64], [7.232, 9.593, 12.132], [7.993, 0.663, 6.102], [10.472, 0.589, 6.487], [8.596, 8.468, 5.829], [5.74, 9.29, 11.558], [7.354, 6.137, 10.468], [9.773, 7.464, 6.385], [3.448, 8.718, 5.341], [9.188, 4.302, 8.515], [3.267, 0.469, 12.25], [3.411, 1.947, 7.0], [8.569, 6.008, 11.511], [0.634, 7.739, 5.496], [8.859, 3.103, 12.309], [2.069, 1.305, 7.658], [1.923, 10.303, 12.862], [1.05, 6.694, 12.666], [8.672, 8.92, 11.831], [0.92, 6.549, 11.032], [7.195, 3.335, 9.983], [2.666, 6.396, 6.293], [0.243, 10.16, 8.882], [8.957, 8.81, 10.218], [3.52, 4.182, 14.183], [9.52, 2.841, 13.71], [9.349, 5.873, 6.312], [5.751, 9.772, 10.004], [0.511, 10.05, 13.641], [0.944, 7.966, 10.253], [8.902, 1.745, 8.381], [5.355, 1.753, 10.682], [9.834, 4.478, 7.026], [4.811, 5.403, 10.47], [6.386, 2.78, 11.324], [9.586, 2.88, 10.824], [1.863, 9.152, 7.181], [10.144, 7.732, 7.962], [6.03, 9.548, 5.471], [9.42, 3.087, 6.221], [0.948, 4.583, 7.175], [9.185, 1.55, 6.78], [3.348, 5.159, 8.358], [5.829, 6.639, 10.389], [7.209, 9.273, 7.806], [2.166, 7.961, 6.067], [7.554, 2.122, 12.218], [10.299, 8.661, 9.31], [8.365, 4.672, 12.371], [1.078, 0.036, 7.543], [4.611, 9.432, 7.65], [5.838, 8.989, 8.604], [5.655, 7.423, 8.993], [7.96, 3.432, 16.187], [0.692, 6.045, 19.043], [1.798, 4.279, 24.607], [2.968, 1.541, 18.558], [0.564, 9.49, 19.022], [4.237, 0.77, 24.656], [6.201, 2.85, 16.812], [5.936, 2.58, 19.085], [1.833, 2.532, 22.65], [8.486, 4.276, 20.77], [1.797, 0.779, 24.603], [7.049, 7.773, 24.607], [8.731, 2.49, 18.919], [5.674, 4.273, 23.133], [0.426, 4.276, 23.131], [8.342, 6.022, 24.231], [5.899, 4.623, 20.74], [7.394, 2.448, 20.479], [8.481, 9.96, 18.499], [1.988, 6.156, 20.59], [6.888, 5.999, 16.115], [4.239, 4.272, 24.657], [5.674, 0.771, 23.134], [9.487, 0.775, 24.659], [9.591, 7.353, 17.064], [1.835, 9.524, 22.649], [5.377, 2.662, 15.032], [9.49, 4.274, 24.657], [0.338, 1.318, 17.155], [0.695, 7.742, 20.964], [9.806, 2.527, 22.841], [6.915, 8.757, 16.44], [8.564, 5.61, 18.666], [8.341, 9.522, 24.232], [9.811, 9.527, 22.843], [4.558, 2.522, 22.844], [7.31, 9.544, 20.53], [3.579, 3.55, 20.119], [7.084, 6.024, 22.648], [9.809, 6.024, 22.838], [3.191, 7.788, 20.91], [2.112, 2.282, 20.608], [6.305, 6.712, 18.748], [10.003, 4.196, 19.258], [8.34, 2.524, 24.234], [4.559, 9.521, 22.841], [7.085, 9.518, 22.65], [7.049, 4.276, 24.604], [1.799, 7.773, 24.601], [9.71, 2.234, 15.593], [1.835, 6.021, 22.645], [10.051, 7.74, 18.914], [0.899, 4.318, 20.988], [4.559, 6.022, 22.841], [0.423, 0.777, 23.134], [6.018, 0.743, 20.988], [0.691, 0.713, 20.955], [3.743, 5.893, 19.384], [2.095, 9.489, 20.508], [8.885, 5.53, 16.576], [9.491, 7.772, 24.653], [6.011, 9.464, 19.035], [0.426, 7.773, 23.129], [5.677, 7.771, 23.134], [3.09, 6.021, 24.229], [3.089, 2.523, 24.232], [4.239, 7.771, 24.657], [7.429, 6.088, 20.424], [3.09, 9.52, 24.231], [7.083, 2.522, 22.651], [7.046, 0.772, 24.604], [10.018, 0.845, 19.19], [7.325, 10.264, 17.17], [1.788, 6.066, 15.315], [1.077, 3.294, 14.972], [5.494, 3.597, 12.452], [9.712, 6.08, 14.695], [4.576, 7.39, 16.957], [3.278, 0.682, 20.901], [3.452, 9.444, 19.02], [8.542, 0.718, 20.692], [5.154, 4.39, 17.659], [8.539, 7.838, 20.279], [5.947, 0.845, 17.292], [4.707, 0.576, 19.301], [2.072, 1.894, 17.15], [6.045, 7.76, 21.044], [0.615, 6.897, 14.325], [4.763, 4.453, 19.345], [0.736, 2.554, 19.208], [2.667, 3.682, 16.903], [8.249, 0.699, 16.147], [10.198, 4.134, 17.119], [0.637, 8.607, 14.51], [2.803, 1.1, 16.005], [2.264, 4.328, 15.378], [6.173, 7.214, 17.057], [4.617, 7.883, 19.461]]}, "structure_after_r2SCAN": {"cell_angstrom": [10.5, 10.5, 30.0], "elements": "O O O Si O Si Si Si O O O O O O Si O Si Si O O O O O O Si O Si O O Si Si Si O Si O O O Si Si O O O O O O O O Si O O O Si O Si O O O O O O Si O Si O Si O Si O Si O Si O O O O O O O Hf O O O O O O Hf Hf Hf O Hf O Hf O O Hf O O O O O O O O O O Hf O O Hf O O O O Hf O Hf Hf O O O O Hf O Hf O O Hf O O O Hf Hf O O Hf Hf Hf Hf O Hf Hf O O Hf V O O O O O O O O O O O Sc V O V V O O O O O O V V Sc", "tags": "10100011111111100111100011000101010111110011101110101110000000100111000011211211212212221111122212121121122211221111222221211221111121222221222111111111111111111111111111", "positions_angstrom": [[5.648, 7.676, 11.599], [4.009, 0.845, 5.937], [3.367, 3.328, 10.287], [4.506, 9.771, 6.052], [3.148, 3.468, 6.405], [2.521, 4.906, 7.001], [3.477, 4.885, 9.93], [8.797, 3.021, 9.407], [4.691, 9.974, 12.414], [10.118, 5.911, 10.82], [0.153, 0.631, 14.503], [10.049, 9.626, 12.454], [2.248, 5.623, 10.637], [8.667, 7.363, 12.435], [4.878, 2.985, 13.592], [4.399, 2.02, 8.297], [7.486, 9.611, 6.244], [4.089, 1.934, 9.9], [3.852, 1.856, 13.035], [3.188, 0.791, 10.636], [7.357, 9.619, 12.122], [7.993, 0.663, 6.102], [10.472, 0.589, 6.487], [8.596, 8.468, 5.829], [5.865, 9.288, 11.563], [7.459, 6.147, 10.446], [9.773, 7.464, 6.385], [3.448, 8.718, 5.341], [9.188, 4.302, 8.515], [3.439, 0.498, 12.24], [3.411, 1.947, 7.0], [8.654, 6.013, 11.527], [0.634, 7.739, 5.496], [9.042, 3.116, 12.248], [2.069, 1.305, 7.658], [2.087, 10.342, 12.818], [1.349, 6.879, 12.613], [8.77, 8.88, 11.839], [1.059, 6.593, 11.022], [7.295, 3.345, 9.958], [2.666, 6.396, 6.293], [0.243, 10.16, 8.882], [9.021, 8.734, 10.227], [3.974, 4.233, 14.192], [9.875, 2.907, 13.564], [9.349, 5.873, 6.312], [5.808, 9.762, 10.009], [0.684, 10.009, 13.552], [1.057, 7.966, 10.17], [8.902, 1.745, 8.381], [5.506, 1.731, 10.644], [9.834, 4.478, 7.026], [4.898, 5.418, 10.444], [6.562, 2.742, 11.283], [9.724, 2.897, 10.753], [1.863, 9.152, 7.181], [10.144, 7.732, 7.962], [6.03, 9.548, 5.471], [9.42, 3.087, 6.221], [0.948, 4.583, 7.175], [9.185, 1.55, 6.78], [3.348, 5.159, 8.358], [5.927, 6.642, 10.378], [7.209, 9.273, 7.806], [2.166, 7.961, 6.067], [7.75, 2.104, 12.184], [10.349, 8.646, 9.299], [8.451, 4.646, 12.336], [1.078, 0.036, 7.543], [4.611, 9.432, 7.65], [5.838, 8.989, 8.604], [5.655, 7.423, 8.993], [8.507, 3.582, 15.945], [1.557, 5.966, 18.662], [2.687, 4.207, 24.252], [3.655, 1.389, 18.245], [1.332, 9.4, 18.672], [5.126, 0.698, 24.302], [6.873, 2.59, 16.471], [6.812, 2.46, 18.676], [2.722, 2.46, 22.295], [9.381, 4.239, 20.452], [2.686, 0.706, 24.248], [7.939, 7.701, 24.253], [9.554, 2.466, 18.603], [6.564, 4.201, 22.779], [1.315, 4.203, 22.776], [9.232, 5.95, 23.876], [6.816, 4.47, 20.359], [8.228, 2.426, 20.129], [9.181, 9.978, 18.188], [2.831, 6.076, 20.236], [7.496, 6.09, 15.739], [5.129, 4.2, 24.303], [6.563, 0.699, 22.78], [10.376, 0.702, 24.304], [10.384, 7.275, 16.683], [2.724, 9.451, 22.294], [5.837, 2.536, 14.806], [10.379, 4.202, 24.302], [0.962, 1.242, 16.858], [1.533, 7.652, 20.608], [10.695, 2.454, 22.486], [7.694, 8.811, 16.081], [9.425, 5.643, 18.401], [9.23, 9.449, 23.878], [10.7, 9.455, 22.489], [5.447, 2.449, 22.489], [8.168, 9.517, 20.178], [4.499, 3.334, 19.744], [7.974, 5.952, 22.293], [10.698, 5.952, 22.483], [4.018, 7.709, 20.572], [2.918, 2.203, 20.24], [7.124, 6.635, 18.384], [10.832, 4.143, 18.933], [9.229, 2.451, 23.879], [5.448, 9.448, 22.486], [7.975, 9.446, 22.295], [7.938, 4.204, 24.249], [2.688, 7.7, 24.246], [10.196, 2.312, 15.429], [2.724, 5.948, 22.29], [10.866, 7.618, 18.542], [1.794, 4.237, 20.622], [5.449, 5.949, 22.486], [1.312, 0.705, 22.779], [6.85, 0.668, 20.622], [1.522, 0.64, 20.596], [4.605, 5.752, 19.126], [2.892, 9.41, 20.157], [9.451, 5.478, 16.301], [10.38, 7.7, 24.299], [6.856, 9.398, 18.631], [1.315, 7.701, 22.774], [6.567, 7.699, 22.779], [3.979, 5.949, 23.875], [3.978, 2.451, 23.878], [5.128, 7.699, 24.303], [8.263, 6.055, 20.101], [3.98, 9.448, 23.877], [7.972, 2.45, 22.296], [7.935, 0.7, 24.249], [10.794, 0.761, 18.85], [7.8, 10.224, 17.024], [2.196, 6.062, 15.193], [1.609, 3.167, 14.698], [5.704, 3.624, 12.35], [10.122, 5.982, 14.407], [5.288, 7.443, 16.753], [4.086, 0.598, 20.592], [4.271, 9.35, 18.709], [9.378, 0.686, 20.403], [5.84, 4.213, 17.29], [9.377, 7.809, 19.939], [6.274, 0.614, 16.976], [5.438, 0.508, 18.996], [2.689, 1.798, 16.875], [6.892, 7.703, 20.678], [0.982, 6.939, 14.293], [5.613, 4.311, 18.971], [1.523, 2.49, 18.852], [3.158, 3.612, 16.746], [8.537, 1.051, 16.175], [10.859, 4.113, 16.755], [0.916, 8.651, 14.487], [3.39, 1.052, 15.68], [2.632, 4.304, 15.272], [6.894, 7.274, 16.743], [5.42, 7.773, 19.13]]}, "run_times": ["melt and quench of 2 cells with the learned potential PET-MAD, 64 runs (170 atoms): 3,135 to 6,532 s each on 4 vCPUs (AMD EPYC).", "r²SCAN relaxation, 127 runs (170 atoms): 95 to 1,466 s each on 16 vCPUs (AMD EPYC, Intel Xeon).", "HSE06 single point, 4 runs (170 atoms): 606 to 835 s each on 16 vCPUs (AMD EPYC)."]}